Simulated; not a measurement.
{"formula": "Zr6Co2Ga", "space_group": "Immm", "property": "Bader charges", "method": {"name": "r²SCAN, with Bader's analysis of the density", "program": "our DFT code", "known_error": "In our tests on over 100 crystals, our DFT code's and VASP's mean charges of an element differed by 0.01 e in the median, and by about 0.3 e at most, in perchlorates, where our DFT code's match a calculation with all the electrons."}, "notes": ["Sites are numbered by element in the order of the structure's list, and are given only where an element's atoms differ by 0.05 e or more.", "A Bader charge is not an oxidation state: in a salt it's usually smaller, and in an alloy it also counts how the atoms share the space.", "Our own script averages the atoms' charges, and gives any maximum of the density on a bond between two like atoms of a non-metal or metalloid to those atoms.", "Electrons between the atoms, as in an electride, count as an atom's unless the density has a maximum there.", "The remaining notes are on the crystal's structure and ground state.", "r²SCAN puts the magnetic metals Cr, Fe and Co too low in energy beside many of their compounds, so one that has been made can seem unstable, most of all where that element is among its competing phases.", "r²SCAN can give a metal moments that are too large, or that the real one lacks, and can choose the wrong order."], "structure": {"cell": {"a": 8.462, "b": 8.583, "c": 9.688}, "sites": [["Zr", "8l", 0, 0.3009, 0.2329], ["Zr", "8m", 0.1948, 0, 0.1711], ["Zr", "8n", 0.2986, 0.3176, 0], ["Co", "4g", 0, 0.1552, 0], ["Co", "4i", 0, 0, 0.37], ["Ga", "2b", 0, 0.5, 0.5], ["Ga", "2d", 0.5, 0, 0.5]], "relaxed_in": "r²SCAN", "starting_structure": "a calculated one from the Alexandria database"}, "values": {"mean_charges_e": {"Zr": 0.92, "Co": -1.95, "Ga": -1.65}, "charges_of_unlike_sites_e": {"Zr1": 0.73, "Zr2": 0.95, "Zr3": 1.09, "Co1": -1.8, "Co2": -2.09, "Ga1": -1.71, "Ga2": -1.59}, "mean_basin_volumes_Å3": {"Zr": 18.4, "Co": 20.0, "Ga": 25.7}}, "ground_state": {"method": "r²SCAN", "program": "our DFT code", "energy_above_hull_meV_per_atom": 104, "magnetic_order": "antiferromagnetic"}, "run_times": {"this_property": ["Our DFT code, r²SCAN single point with Bader charges (18 atoms, 256 k-points, spin-polarised): 8.8 min on 16 vCPUs (Intel Xeon)."]}}